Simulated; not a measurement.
{"formula": "TlAgTe2", "space_group": "I-4m2", "property": "relaxed structure and ground state", "method": {"name": "LAK", "program": "VASP 6.6.1", "in_general": "The crystal is relaxed with density functional theory in VASP, a plane-wave PAW code, using LAK, a meta-GGA functional, with spin. DFT starts from a learned potential's guess (PET-MAD or PET-OMat) where that lies near the starting structure, and from the starting structure too where the guess goes far. A few collinear magnetic orders are tried wherever a moment survives, and the relaxation keeps the starting symmetry unless such an order lowers it. All this is at 0 K, for perfectly ordered crystals, without zero-point energy, spin–orbit coupling, a Hubbard U or long-range dispersion forces. VASP gives the energies, forces and stresses, and our own optimiser moves the atoms and the cell, with the stress corrected for the finite cutoff."}, "caution": "Some of these results are doubtful; see the notes after them.", "values": {"volume_Å3_per_atom": 32.94, "density_g_per_cm3": 7.15, "formation_energy_eV_per_atom": -0.044, "band_gap_eV": 0.0, "magnetic_order": "none"}, "structure": {"cell": {"a": 3.697, "c": 19.277}, "sites": [["Tl", "2a", 0, 0, 0], ["Ag", "2c", 0, 0.5, 0.25], ["Te", "4e", 0, 0, 0.3639]], "relaxed_in": "LAK", "starting_structure": "a calculated one from the Materials Project", "before_relaxation": {"space_group": "I-4m2", "cell": {"a": 3.569, "c": 19.01}, "sites": [["Tl", "2a", 0, 0, 0], ["Ag", "2c", 0, 0.5, 0.25], ["Te", "4e", 0, 0, 0.3653]]}}, "notes_on_the_results": {"notes": ["Relaxed TlAgTe₂: space group I-4m2, 4 atoms in the primitive cell, 32.94 Å³ per atom, 7.15 g/cm³", "Neighbours: Tl has 4 Tl at 3.70 Å and 8 Te at 3.70 Å [distorted TlTe₈ cube]. Ag has 4 Te at 2.87 Å and 4 Ag at 3.70 Å. Te has 2 Ag at 2.87 Å (80° apart) and 4 Tl at 3.70 Å.", "Formation energy: −0.044 eV per atom, from hcp Tl (space group P6_3/mmc), fcc Ag (space group Fm-3m) and trigonal Te (space group P3_121).", "Magnetism: no moments. No lower state came from starting with parallel spins.", "Band gap (LAK): none, so it is a metal. The density of states at the Fermi level, averaged over about 0.1 eV, is 0.39 per eV per atom."], "on_the_method": {"caveats": ["This structure dates from 1964 and is doubtful: its published cell changes greatly when it is relaxed."]}}, "run_times": {"this_calculation": ["The learned potential PET-MAD, first guess at the structure, which DFT may not use (4 atoms): 10 s on 4 vCPUs (AMD EPYC).", "VASP, LAK single point, 3 runs (4 atoms, light settings): from 35 s (243 k-points) to 75 s (243 k-points, spin-polarised) on 4 vCPUs, summing to 2.9 min.", "The learned potential PET-OMat, finite-difference Hessian to precondition DFT's relaxation, 3 runs (4 atoms): 7 to 8 s each on 4 vCPUs (AMD EPYC), summing to 22 s.", "VASP, LAK relaxation, 2 runs (4 atoms): 4.2 min (144 k-points, 5 steps) and 5.2 min (243 k-points, 6 steps) on 4 vCPUs.", "VASP, LAK relaxation (4 atoms, 800 k-points, 3 steps): 3.2 min on 16 vCPUs (Intel Xeon).", "VASP, LAK single point with band energies (4 atoms, 324 k-points, bands at 87 k-points): 3.6 min on 4 vCPUs (Intel Xeon).", "Together these used 2.0 vCPU-hours."]}}